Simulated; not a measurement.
{"formula": "MgTiPt2", "space_group": "P4/mmm", "property": "Bader charges", "method": {"name": "r²SCAN, with Bader's analysis of the density", "program": "our DFT code", "known_error": "In our tests on over 100 crystals, our DFT code's and VASP's mean charges of an element differed by 0.01 e in the median, and by about 0.3 e at most, in perchlorates, where our DFT code's match a calculation with all the electrons."}, "notes": ["A Bader charge is not an oxidation state: in a salt it's usually smaller, and in an alloy it also counts how the atoms share the space.", "Our own script averages the atoms' charges, and gives any maximum of the density on a bond between two like atoms of a non-metal or metalloid to those atoms.", "Electrons between the atoms, as in an electride, count as an atom's unless the density has a maximum there.", "The values leave out spin–orbit coupling.", "The remaining notes are on the crystal's structure and ground state.", "r²SCAN can give a metal moments that are too large, or that the real one lacks, and can choose the wrong order."], "caution": "The crystal's structure or ground state is in some doubt; see the notes after the results.", "values": {"mean_charges_e": {"Mg": 1.6, "Ti": 1.5, "Pt": -1.55}, "mean_basin_volumes_Å3": {"Mg": 5.2, "Ti": 9.4, "Pt": 23.6}}, "structure": {"cell": {"a": 2.896, "c": 7.371}, "sites": [["Mg", "1a", 0, 0, 0], ["Ti", "1b", 0, 0, 0.5], ["Pt", "2h", 0.5, 0.5, 0.2545]], "relaxed_in": "r²SCAN", "starting_structure": "a calculated one from the Alexandria database"}, "ground_state": {"method": "r²SCAN", "program": "our DFT code", "energy_above_hull_meV_per_atom": 0, "magnetic_order": "antiferromagnetic", "kind_of_order_is_decided_in_this_method": false}, "notes_on_the_results": {"notes": ["The remaining notes are on the crystal's structure and ground state.", "Learned potentials relaxed some other structures of this formula and put them higher, and DFT didn't calculate them, so one may still be lower.", "The magnetic order is undecided, since the lowest states are too close to rank with confidence."]}, "run_times": {"this_property": ["Our DFT code, r²SCAN single point with Bader charges (8 atoms, 1,734 k-points, spin-polarised): 30 s on 16 vCPUs (AMD EPYC)."]}}